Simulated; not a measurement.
{"stack_from_the_bottom_up": "Nb(110) | Rh(111)", "subject": "The electrical resistance and the adhesion of a clean, sharp join of two conductors, as at the floor of a via in a chip's wiring.", "series": ["Sharp joins with Nb(110) (what changes is the other conductor, and with it the match of the lattices)", "Sharp joins with Rh(111) (what changes is the other conductor, and with it the match of the lattices)"], "method": {"structure": "Plane-wave PAW r²SCAN in our DFT code, at 0 K, with a smooth cutoff centred on 450 eV and no spin–orbit coupling. The slab has 100 atoms and 69 Å², with vacuum beyond it and a dipole correction. Its crystals share one plane lattice, at which each bulk was relaxed along the normal. Each lead's outer planes keep that bulk's spacing, and the upper ones move as one block. The rest was relaxed with 12 k-points in the plane and 0.2 eV of Gaussian smearing, without spin.", "search": "The learned potentials PET-MAD-XS and PET-MAD proposed forms, in 360 relaxations and short anneals. Those varied each crystal's translation and twin, and the number of each lead's atoms at its face (by whole formula units), which come from or go to its bulk. 2 of 2 independent searches ended within 0.01 J/m² of PET-MAD's lowest. r²SCAN relaxed 3 forms, and the lowest that kept both leads' crystals whole is given. The faces, their terminations and orientation, and the repeat were chosen, and not searched. The interfaces were kept sharp, so mixing and reaction weren't tried.", "resistance": "Landauer transmission at zero bias between two semi-infinite perfect crystals, from plane-wave PAW DFT in our DFT code, in r²SCAN, PBEsol and LAK (the meta-GGA of Lebeda, Aschebrock and Kümmel), all on one structure. The junction's potential comes from a slab of 191 atoms, with about 15 Å or more of each crystal, k-points that span 38 Å or more, a Gaussian smearing of 0.1 eV and no search for lower electronic states. Each crystal's potential comes from a bulk run of its own. The plane waves fade out smoothly around 450 eV in r²SCAN, 360 eV in PBEsol and 570 eV in LAK. The conductance per area, G, is averaged over the electrons' energies at 300 K, with the atoms at rest, and is summed over 82 inequivalent k-points in r²SCAN, on a fixed mesh of 20×8. With G₁ and G₂ the perfect crystals' ballistic conductances, the specific resistance is 1/G − (1/G₁ + 1/G₂)/2, a formula that takes the arriving electrons' directions to be randomised. 1 fΩ m² is 10⁻¹⁵ Ω m².", "adhesion": "The work of adhesion parts two materials. A bare lead is left with a perfect, pure face, for which any atoms come from or go to its bulk. Each half keeps the stack's plane lattice, and was shaken and relaxed by r²SCAN, with no search for reconstructions. The energies are single points with 24 k-points and 0.15 eV of smearing, extrapolated to none, each with a search for lower electronic states, which tries other magnetic orders in r²SCAN only. PBEsol and RPBE use r²SCAN's structures, scaled evenly to their own mean volume of the two leads."}, "checks_and_errors": {"resistance": "This method missed its lab check. On sharp joins of 27 pairs of elemental metals, the main method differed from the resistances measured in cold, mostly sputtered multilayers by a factor of 1.8 on average, with 16 too high, and several off by over threefold. A magnet counted by a quarter of the sum of its two spins' resistances. Without the 4 pairs that mix most in those samples the mean factor was 1.6. Where two pairs' measurements differ by over 75%, it ordered them rightly 83% of the time. Through a layer of h-BN it was many orders of magnitude under the one measurement, whose transferred sheet may not have been in clean contact. We found no usable measurement for a conducting liner, a residue or a compound's join. As a second code, SIESTA with TBtrans repeated 88 of our smaller junctions in PBEsol, on the same structures and by the same formula. Of those, 53 had a liner or residue, and 81 were drawn at random. It gave no result on 2 more. It hadn't finished 2 more. Our DFT code's whole resistance differed from SIESTA's by a median 1.9%, and by at most 17%.", "adhesion": "Works of adhesion missed our lab check, on 12 similar pairs, nearly all with Cu. Clean cells at 0 K differed from the measurements, most of which were made hot, by 99% of their size on average (10 too high).", "our_tests_of_these_stacks": "In 12 stacks, longer leads with refined k-points moved the resistance by under 4%, but by 9% through graphene. In eight, denser k-points moved the work by under 1%. Relaxing 4 Å more of each lead moved the work by up to 3%, and the resistance by up to 4% in six joins and by 5, 9 and 21% through three crystalline films. In 12 joins drawn at random, a search of twice the effort from another seed found a form over 0.01 J/m² lower once, by 0.02 J/m². Another orientation can change both values far more.", "limits": "A real join is often rough, mixed or contaminated. A small repeat has no widely spaced misfit dislocations, and fixes the crystals' orientation and strain."}, "layers_in_r²SCAN": {"lower Nb": {"crystal": "bcc", "surface_cells": 9, "principal_strains_in_the_plane_percent": [-0.2, -0.3], "strain_along_the_normal_percent": 0.3}, "upper Rh": {"crystal": "fcc", "surface_cells": 11, "principal_strains_in_the_plane_percent": [0.3, 0.2], "strain_along_the_normal_percent": -0.1, "least_angle_between_its_closest_rows_and_those_of_the_crystal_below_deg": 5}, "atoms_added_to_the_lower_and_the_upper_lead's_perfect_face": [0, 0]}, "resistance": {"by_method": {"r²SCAN": {"specific_resistance_fOhm_m2": 0.777, "conductance_per_fOhm_m2": 0.7862, "perfect_crystal's_ballistic_conductance_per_fOhm_m2": {"lower Nb": 1.87, "upper Rh": 2.2}, "percent_of_channels_reflected": {"lower Nb": 57.9, "upper Rh": 64.3}, "percent_that_must_reflect_for_want_of_a_channel_at_the_same_wavevector_of_this_cell": {"lower Nb": 3.0, "upper Rh": 18.0}, "change_in_the_resistance_on_every_other_k_point_percent": 0.4}, "PBEsol": {"specific_resistance_fOhm_m2": 0.729, "conductance_per_fOhm_m2": 0.8178, "perfect_crystal's_ballistic_conductance_per_fOhm_m2": {"lower Nb": 1.88, "upper Rh": 2.19}, "percent_of_channels_reflected": {"lower Nb": 56.5, "upper Rh": 62.7}, "percent_that_must_reflect_for_want_of_a_channel_at_the_same_wavevector_of_this_cell": {"lower Nb": 3.0, "upper Rh": 17.0}, "change_in_the_resistance_on_every_other_k_point_percent": 1.0}, "LAK": {"specific_resistance_fOhm_m2": 0.832, "conductance_per_fOhm_m2": 0.7532, "perfect_crystal's_ballistic_conductance_per_fOhm_m2": {"lower Nb": 1.84, "upper Rh": 2.23}, "percent_of_channels_reflected": {"lower Nb": 59.1, "upper Rh": 66.2}, "percent_that_must_reflect_for_want_of_a_channel_at_the_same_wavevector_of_this_cell": {"lower Nb": 3.0, "upper Rh": 19.0}, "change_in_the_resistance_on_every_other_k_point_percent": -0.3}}, "range_across_methods_as_percent_of_their_mean": 13.2, "what_it_adds_to_a_via_of_10_by_10_nm_in_r²SCAN_ohm": 7.77, "specific_resistance_if_the_join_scattered_every_electron_at_random_from_r²SCAN's_leads_fOhm_m2": 0.495}, "adhesion": {"lower Nb | upper Rh": {"work_of_adhesion_J_m2": {"r²SCAN": 5.14, "PBEsol": 5.33, "RPBE": 4.36}, "work_functions_of_the_parted_faces_in_r²SCAN_eV": {"lower half": 4.59, "upper half": 5.13}}}, "with_copper_for_comparison": {"Nb(110) | Cu(111)": {"specific_resistance_fOhm_m2": {"r²SCAN": 0.722, "PBEsol": 0.687, "LAK": 0.766}, "work_of_adhesion_J_m2": {"r²SCAN": 3.29, "PBEsol": 3.45, "RPBE": 2.6}}, "Cu(111) | Rh(111)": {"specific_resistance_fOhm_m2": {"r²SCAN": 0.422, "PBEsol": 0.427, "LAK": 0.418}, "work_of_adhesion_J_m2": {"r²SCAN": 3.27, "PBEsol": 3.48, "RPBE": 2.46}}}, "bonds_and_charges_in_r²SCAN": {"lower Nb | upper Rh": {"spacing_of_the_two_first_layers_A": 2.23, "their_ranges_of_heights_A": [0.07, 0.17], "pairs_of_the_two_materials": {"Nb-Rh": {"shortest_A": 2.63, "within_3.44_A": {"per_nm2": 42.0, "mean_A": 2.78}}}, "atoms_at_the_interface": {"lower Nb": {"Nb": {"atoms": 9, "mean_bader_charge_e": 0.45, "mean_hirshfeld_moment_muB": 0.0}}, "upper Rh": {"Rh": {"atoms": 11, "mean_bader_charge_e": -0.36, "mean_hirshfeld_moment_muB": -0.01}}}}, "the leads' deeper relaxed planes": {"lower Nb": {"Nb": {"atoms": 18, "mean_bader_charge_e": 0.0, "mean_hirshfeld_moment_muB": 0.0}}, "upper Rh": {"Rh": {"atoms": 22, "mean_bader_charge_e": 0.0, "mean_hirshfeld_moment_muB": -0.07}}}, "net_bader_charge_e_per_nm2": {"lower Nb": 5.9, "upper Rh": -5.9}}, "notes": ["r²SCAN found moments of up to 0.3 μB in the stack and 0.4 μB in the upper half, counting the slab's far faces. The other methods' single points lost them, so those moments may be an artefact of r²SCAN."], "structure": {"about": "The relaxed slab. Its first 18 atoms and its next 22 are perfect crystal, which the lower and the upper lead continue.", "cell_A": [[4.6632, 0.0, 0.0], [-2.3316, 14.823, 0.0], [0.0, 0.0, 34.0]], "atoms_A": [["Nb", 2.332, 8.235, 8.844], ["Nb", 0.0, 6.588, 8.844], ["Nb", 2.332, 4.941, 8.844], ["Nb", 0.0, 3.294, 8.844], ["Nb", 2.332, 1.647, 8.844], ["Nb", 0.0, 0.0, 8.844], ["Nb", 0.0, 13.176, 8.844], ["Nb", 2.332, 11.529, 8.844], ["Nb", 0.0, 9.882, 8.844], ["Nb", 2.332, 6.588, 6.5], ["Nb", 0.0, 4.941, 6.5], ["Nb", 2.332, 3.294, 6.5], ["Nb", 0.0, 1.647, 6.5], ["Nb", 2.332, 0.0, 6.5], ["Nb", 2.332, 13.176, 6.5], ["Nb", 0.0, 11.529, 6.5], ["Nb", 2.332, 9.882, 6.5], ["Nb", 0.0, 8.235, 6.5], ["Rh", 3.509, 2.553, 24.7], ["Rh", 1.178, 1.206, 24.7], ["Rh", 1.178, 14.681, 24.7], ["Rh", -1.154, 13.333, 24.7], ["Rh", 1.178, 11.986, 24.7], ["Rh", -1.154, 10.638, 24.7], ["Rh", 1.178, 9.291, 24.7], ["Rh", -1.154, 7.943, 24.7], ["Rh", 1.178, 6.596, 24.7], ["Rh", 3.509, 5.248, 24.7], ["Rh", 1.178, 3.901, 24.7], ["Rh", 1.954, 2.553, 26.892], ["Rh", 4.286, 1.206, 26.892], ["Rh", -0.377, 14.681, 26.892], ["Rh", 1.954, 13.333, 26.892], ["Rh", -0.377, 11.986, 26.892], ["Rh", 1.954, 10.638, 26.892], ["Rh", -0.377, 9.291, 26.892], ["Rh", 1.954, 7.943, 26.892], ["Rh", -0.377, 6.596, 26.892], ["Rh", 1.954, 5.248, 26.892], ["Rh", -0.377, 3.901, 26.892], ["Nb", 2.122, 13.197, 15.844], ["Nb", -0.12, 11.57, 15.879], ["Nb", 2.364, 9.906, 15.899], ["Nb", 0.168, 8.236, 15.853], ["Nb", 2.549, 6.591, 15.825], ["Nb", 0.169, 4.947, 15.852], ["Nb", 2.365, 3.276, 15.898], ["Nb", -0.12, 1.612, 15.878], ["Nb", -0.21, 14.807, 15.844], ["Nb", 2.264, 11.531, 13.51], ["Nb", 0.02, 9.891, 13.523], ["Nb", 2.431, 8.247, 13.51], ["Nb", 0.132, 6.59, 13.502], ["Nb", 2.433, 4.934, 13.511], ["Nb", 0.022, 3.289, 13.524], ["Nb", 2.264, 1.648, 13.511], ["Nb", 4.536, 0.003, 13.488], ["Nb", -0.127, 13.176, 13.488], ["Nb", 2.338, 9.877, 11.193], ["Nb", 0.028, 8.235, 11.19], ["Nb", 2.369, 6.589, 11.186], ["Nb", 0.029, 4.943, 11.19], ["Nb", 2.339, 3.3, 11.194], ["Nb", -0.017, 1.655, 11.19], ["Nb", 2.297, 0.004, 11.181], ["Nb", 2.297, 13.173, 11.181], ["Nb", -0.018, 11.521, 11.19], ["Rh", 3.549, 2.58, 18.177], ["Rh", 1.278, 1.236, 18.093], ["Rh", 1.301, 14.693, 18.031], ["Rh", -1.031, 13.314, 18.031], ["Rh", 1.278, 11.947, 18.094], ["Rh", -1.114, 10.603, 18.178], ["Rh", 1.139, 9.251, 18.163], ["Rh", -1.236, 7.931, 18.062], ["Rh", 1.088, 6.592, 18.012], ["Rh", 3.428, 5.253, 18.062], ["Rh", 1.139, 3.932, 18.163], ["Rh", 1.965, 2.538, 20.367], ["Rh", 4.314, 1.188, 20.347], ["Rh", -0.348, 14.673, 20.321], ["Rh", 1.984, 13.337, 20.321], ["Rh", -0.349, 11.998, 20.347], ["Rh", 1.965, 10.648, 20.367], ["Rh", -0.392, 9.293, 20.37], ["Rh", 1.922, 7.94, 20.347], ["Rh", -0.418, 6.593, 20.326], ["Rh", 1.922, 5.246, 20.346], ["Rh", -0.392, 3.893, 20.369], ["Rh", 0.402, 2.555, 22.549], ["Rh", 2.741, 1.203, 22.54], ["Rh", -1.918, 14.678, 22.532], ["Rh", 0.414, 13.334, 22.531], ["Rh", 2.741, 11.986, 22.54], ["Rh", 0.402, 10.635, 22.548], ["Rh", 2.725, 9.282, 22.548], ["Rh", 0.388, 7.936, 22.54], ["Rh", 2.718, 6.594, 22.534], ["Rh", 0.388, 5.253, 22.54], ["Rh", 2.724, 3.907, 22.548]]}, "run_times": ["r²SCAN relaxation of a bulk crystal, in our DFT code, 2 runs (1 atoms): 4 to 6 s each on 8 vCPUs (AMD EPYC).", "r²SCAN relaxation of the bulk crystals on their common plane lattice, in our DFT code (1 atoms): 57 s on 16 vCPUs (Intel Xeon).", "search for the stack's forms with the learned potentials PET-MAD-XS and PET-MAD, 2 runs (100 atoms): 259 to 277 s each on 16 vCPUs (Intel Xeon).", "r²SCAN relaxation of the stack, in our DFT code, 3 runs (98 to 100 atoms): 472 to 667 s each on 16 vCPUs (AMD EPYC, Intel Xeon).", "r²SCAN single point of a strained bulk crystal, in our DFT code (1 atoms): 47 s on 16 vCPUs (Intel Xeon).", "r²SCAN single point, in our DFT code, 3 runs (45 to 100 atoms): 808 to 8,392 s each on 16 vCPUs (Intel Xeon).", "r²SCAN relaxation of one of the parted halves, in our DFT code, 2 runs (45 to 55 atoms): 103 to 171 s each on 16 vCPUs (Intel Xeon).", "PBEsol relaxation of a bulk crystal, in our DFT code, 2 runs (1 atoms): 5 to 9 s each on 8 vCPUs (AMD EPYC).", "PBEsol single point, in our DFT code, 2 runs (45 to 55 atoms): 383 to 488 s each on 16 vCPUs (AMD EPYC, Intel Xeon).", "RPBE relaxation of a bulk crystal, in our DFT code, 2 runs (1 atoms): 5 to 6 s each on 8 vCPUs (AMD EPYC).", "RPBE single point, in our DFT code, 2 runs (45 to 55 atoms): 352 to 1,174 s each on 16 vCPUs (Intel Xeon).", "PBEsol single point, in our DFT code (100 atoms): 1,859 s on 32 vCPUs (Intel Xeon).", "RPBE single point, in our DFT code (100 atoms): 737 s on 32 vCPUs (Intel Xeon).", "r²SCAN transmission in our DFT code (191 atoms): 160 s on one H100.", "PBEsol transmission in our DFT code (191 atoms): 149 s on one H100.", "LAK transmission in our DFT code (191 atoms): 204 s on one H100."]}